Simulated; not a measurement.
{"formula": "Ba2Fe6O11", "space_group": "Pnnm", "property": "effective masses", "method": {"name": "r²SCAN+U without spin–orbit coupling or phonons, as the bare bands' conductivity masses, averaged over each edge's carriers at 300 K", "program": "The DFT code and BoltzTraP2 26.3.1"}, "notes": ["A carrier's mass is the harmonic mean over directions.", "The distance to the next band is the least at one k-point, among the states within 0.1 eV of the edge.", "The moments are held in their order, which a real crystal may have lost at 300 K. Another order, even of nearly the same energy, can halve or double a heavy mass.", "Values are capped at 50 mₑ. A heavier mass is only rough, and the interpolation's noise can make it far too light.", "These masses can depend strongly on the U, and with the same U two codes differed by a quarter in one of our tests. Real carriers in such a crystal may hop as small polarons, which are left out.", "Coordinates of k are in the reciprocal axes of the conventional cell.", "The remaining notes are on the crystal's structure and ground state.", "In our tests on oxides, the gap in r²SCAN with a U missed measured ones by 0.5 eV on average, and was about as often too wide as too narrow.", "r²SCAN+U can choose the wrong magnetic order, or give one to a crystal that really has none."], "caution": "Some of these results are doubtful; see the notes after them.", "values": {"electron_mass_mₑ": "over 50", "electron_masses_by_direction_mₑ": {"along a": 22, "along c": "over 50", "along b": "over 50"}, "electron_density_of_states_mass_mₑ": 13, "effective_density_of_conduction_states_at_300_K_per_cm3": 1.1e+21, "conduction_bottom_at": "zone-boundary point k = (0.5, 0, 0.5)", "distance_to_the_next_conduction_band_of_its_spin_eV": 0.0, "hole_mass_mₑ": "over 50", "hole_masses_by_direction_mₑ": {"along a": 19, "along c": "over 50", "along b": "over 50"}, "hole_density_of_states_mass_mₑ": 13, "effective_density_of_valence_states_at_300_K_per_cm3": 1.1e+21, "valence_top_at": "near k = (0.29, 0.31, 0)", "distance_to_the_next_valence_band_of_its_spin_eV": 0.02}, "structure": {"cell": {"a": 5.193, "b": 23.08, "c": 8.928}, "sites": [["Ba", "4g", 0.0318, 0.1541, 0], ["Ba", "4g", 0.3891, 0.6402, 0], ["Fe", "2a", 0, 0, 0], ["Fe", "2c", 0, 0.5, 0], ["Fe", "4e", 0, 0, 0.3317], ["Fe", "8h", 0.0082, 0.4265, 0.3222], ["Fe", "8h", 0.1145, 0.2858, 0.2062], ["O", "4g", 0.0621, 0.2962, 0], ["O", "4g", 0.3232, 0.0546, 0], ["O", "4g", 0.33, 0.455, 0], ["O", "8h", 0.0115, 0.6537, 0.3202], ["O", "8h", 0.0291, 0.7856, 0.2621], ["O", "8h", 0.1457, 0.9496, 0.1632], ["O", "8h", 0.1797, 0.5487, 0.1579]], "relaxed_in": "r²SCAN+U (U = 2.5 eV on Fe)", "starting_structure": "a calculated one from the Materials Project"}, "ground_state": {"method": "r²SCAN+U", "program": "dft", "energy_above_hull_meV_per_atom": 10, "magnetic_order": "antiferromagnetic"}, "notes_on_the_results": {"notes": ["Electrons, whose edge lies at the zone-boundary point k = (0.5, 0, 0.5): 21.7 mₑ along a, 240 along c and over 100000 along b, with a harmonic mean of 60. Their density-of-states mass, with all bands and valleys, is 12.5 mₑ. At the edge's own wavevector, the next band of its spin lies 0.05 eV higher. Among the states within 0.1 eV of the edge, that vertical distance falls to zero.", "The valence band comes within 0.02 eV of its top at the zone-boundary point k = (0.5, 0, 0.5) too.", "Holes, whose edge lies at a point near k = (0.29, 0.31, 0): 19.2 mₑ along a, 150 along c and over 94000 along b, with a harmonic mean of 51. Their band comes within 0.02 eV of that edge at the zone-boundary point k = (0.5, 0, 0.5), where the gap counts as direct. Their density-of-states mass, with all bands and valleys, is 12.6 mₑ. At the edge's own wavevector, the next band of its spin lies 0.14 eV lower. Among the states within 0.1 eV of the edge, that vertical distance falls to about 0.02 eV.", "The remaining notes are on the crystal's structure and ground state.", "A non-collinear magnetic order, of which none was calculated, is likely to be lower.", "In its magnetic order, a distortion shifts atoms by up to 0.03 Å, which is averaged out in the structure that is given."], "on_the_method": {"known_error": "We have no test on magnets or on bands as narrow as its electrons' and holes', whose masses depend strongly on the functional and the U, and whose real carriers often hop as small polarons."}}, "run_times": {"this_property": ["r²SCAN+U single point with band energies, 7 runs (76 atoms, 48 k-points, spin-polarised): from 2.5 min (bands at 1 k-point) to 17 min (bands at 160 k-points) on 16 vCPUs (AMD EPYC), summing to 83 min.", "BoltzTraP2, band interpolation and Boltzmann transport (76 atoms, 26 bands, 109 irreducible k-points): 5 s on 4 vCPUs (AMD EPYC).", "Together these used 22 vCPU-hours."]}}